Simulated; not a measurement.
{"formula": "CoNiIr2", "space_group": "C2/m", "property": "magnetic moments under pressure", "method": {"name": "r²SCAN, from cells of slightly less and more volume with the shape and atoms relaxed, at 0 K", "program": "dft", "known_error": "In our tests of r²SCAN on three strongly magnetic metals, the net moment's fall with pressure was within 12% of the measured one in two of them, but three times too small in YFe₂, and in 29 crystals whose d ln m/d ln V was 1 or more, another meta-GGA found no magnetic order in half, and typically differed by a factor of two in the rest."}, "notes": ["The values leave out spin–orbit coupling.", "The remaining notes are on the crystal's structure and ground state.", "r²SCAN puts the magnetic metals Cr, Fe and Co too low in energy beside many of their compounds, so one that has been made can seem unstable, most of all where that element is among its competing phases.", "r²SCAN can give a metal moments that are too large, or that the real one lacks, and can choose the wrong order."], "caution": "Some of these results are doubtful; see the notes after them.", "structure": {"cell": {"a": 8.524, "b": 2.648, "c": 4.611, "beta": 100.16}, "sites": [["Co", "2a", 0, 0, 0], ["Ni", "2d", 0, 0.5, 0.5], ["Ir", "4i", 0.2513, 0, 0.7493]], "relaxed_in": "r²SCAN", "starting_structure": "a calculated one from the Alexandria database"}, "values": {"log_moment_slope_with_log_volume": 1.88, "hydrostatic_bulk_modulus_GPa": 269}, "ground_state": {"method": "r²SCAN", "program": "dft", "energy_above_hull_meV_per_atom": 38, "magnetic_order": "ferromagnetic"}, "notes_on_the_results": {"notes": ["With 2% less and more volume (steps of 0.02 in ln V), and the shape and atoms relaxed, in the same magnetic order, the pressure changes by +5.64 and −5.10 GPa, which is a bulk modulus of 269 GPa. Each 1% of volume changes a by 0.37%, b by 0.31% and c by 0.32%, and the angles too.", "The integral of the spin density's size, which is 1.05 μB per atom, changes by −3.82% when squeezed and by +3.68% when stretched, so d ln m/d ln V is 1.88. The net moment changes by −0.140 and +0.135 μB per formula unit.", "Its elastic constants didn't settle whether the structure is mechanically stable, and these results are for it with its symmetry kept."]}, "run_times": {"this_property": ["r²SCAN relaxation in a fixed cell, 7 runs (4 atoms, 4,500 k-points, spin-polarised): from 21 s (2 steps) to 96 s (3 steps) on 16 vCPUs, summing to 6.1 min."]}}